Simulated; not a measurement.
{"formula": "Ag5Mn2F12", "space_group": "C2/m", "property": "magnetic ordering temperature, exchange couplings and magnons", "method": {"name": "r²SCAN+U (U = 1.7 eV on Mn) fit to collinear orders' energies, with a classical Monte Carlo", "program": "The DFT code and UppASD 6.0.2", "known_error": "On oxides and fluorides with a U it was mostly too low, and came within a quarter of the measured ordering temperature for 7 of 9 in our first test but only 1 of 11 in a second, where it gave 0.1 to 2 times the measured one, and it was far too high for a ferromagnetic iodide."}, "notes": ["These values belong to the calculated collinear order, which may well not be the real one, and another order would have others.", "The couplings are from the energies of collinear orders, with the relaxed crystal held. 22 runs were made, in cells of up to 38 atoms. The k-meshes have 36 to 72 points.", "The model leaves out anisotropy, which can hold a collinear order against a small gain.", "The Curie–Weiss temperature is much rougher than an ordering temperature, and can have the wrong sign where couplings compete.", "A coupling's neighbours are the number of such pairs that an atom of its first site has, on average.", "With a U the couplings and magnons may still be too strong. Classical spins order too low, which can hide that in the temperature.", "An element's sites are numbered as they come in the structure.", "The remaining notes are on the crystal's structure and ground state.", "r²SCAN+U can choose the wrong magnetic order, or give one to a crystal that really has none."], "caution": "The crystal's structure or ground state is in some doubt; see the notes after the results.", "values": {"curie_temperature_K": null, "mean_field_temperature_K": null, "curie_weiss_temperature_K": 66, "model_keeps_the_order": false, "magnon_bandwidth_meV": null, "mean_spins_with_what_they_induce_μB": {"Ag1": 1.0, "Mn": 4.0}, "chief_couplings": [{"pair": "Mn–Mn", "distance_Å": 3.11, "neighbours": 1, "spins": "parallel", "J_meV": 10.4}, {"pair": "Mn–Mn", "distance_Å": 3.11, "neighbours": 1, "spins": "parallel", "J_meV": 8.4}, {"pair": "Mn–Mn", "distance_Å": 6.22, "neighbours": 2, "spins": "parallel", "J_meV": -0.22}, {"pair": "Mn–Mn", "distance_Å": 6.26, "neighbours": 2, "spins": "parallel", "J_meV": 0.08}, {"pair": "Mn–Mn", "distance_Å": 6.99, "neighbours": 4, "spins": "parallel", "J_meV": 0.05}, {"pair": "Ag1–Mn", "distance_Å": 4.05, "neighbours": 4, "spins": "opposed", "J_meV": -0.42}, {"pair": "Ag1–Mn", "distance_Å": 5.98, "neighbours": 4, "spins": "opposed", "J_meV": -0.04}, {"pair": "Ag1–Mn", "distance_Å": 6.34, "neighbours": 4, "spins": "opposed", "J_meV": -0.08}, {"pair": "Ag1–Ag1", "distance_Å": 6.22, "neighbours": 2, "spins": "parallel", "J_meV": -6.6}, {"pair": "Ag1–Ag1", "distance_Å": 6.99, "neighbours": 4, "spins": "parallel", "J_meV": -0.2}]}, "structure": {"cell": {"a": 12.522, "b": 6.222, "c": 7.481, "beta": 109.2}, "sites": [["Ag", "2a", 0, 0, 0], ["Ag", "4i", 0.2925, 0, 0.0989], ["Ag", "4i", 0.304, 0, 0.6961], ["Mn", "4h", 0, 0.2495, 0.5], ["F", "4i", 0.009, 0, 0.6738], ["F", "4i", 0.4935, 0, 0.322], ["F", "8j", 0.1342, 0.2315, 0.0634], ["F", "8j", 0.1531, 0.2584, 0.5679]], "relaxed_in": "r²SCAN+U (U = 1.7 eV on Mn)", "starting_structure": "a calculated one from the Alexandria database"}, "ground_state": {"method": "r²SCAN+U", "program": "dft", "energy_above_hull_meV_per_atom": 50, "magnetic_order": "ferrimagnetic", "kind_of_order_is_decided_in_this_method": false}, "notes_on_the_results": {"notes": ["They are fitted to E = −Σ J e·e over pairs of unit vectors, so a positive J favours parallel spins. There are 12 couplings, out to 7.5 Å, which take in those of longer bonds. Of the couplings, 2 are too small to tell from none, and taken as none. The fit misses the energies by 0.05 meV per spin, where those energies span 13 meV per spin. Divalent silver is like divalent copper, for which KCuF₃ came out over four times too warm, and it has hardly been tested here.", "All of one atom's couplings add up to: Ag1 −11.9, Mn +19.8 meV. In such a sum each counts as positive where it favours this order. In the model, parallel spins lie 1.4 meV per spin above this order, with the structure held.", "Cooled in UppASD, the model ends in a spiral or canted state, 3.9 meV per spin below this order. That gain is 45.5% of the cooled state's energy. In that state the Ag1–Mn pairs at 4.05 Å that are opposed in this order have a mean cosine of −0.13, and the Ag1–Ag1 pairs at 6.22 Å that are parallel in this order have a mean cosine of −0.99.", "In a classical Monte Carlo (UppASD) the cooled state orders at 12 K, against 73 K in mean field. Since that state isn't the collinear order that was calculated, neither of its temperatures is given as a value. Its couplings of over a twentieth of the strongest join the spins only into chains. The Monte Carlo's figure then rests on what little holds the order together, and on the shape of the sample that was simulated, so it isn't given as a value. Whether and where the real crystal orders would also depend on quantum fluctuations and on the anisotropy, which is left out. In a ferrimagnet the Curie–Weiss temperature describes only the susceptibility far above the transition, and says little about the transition itself.", "With the same couplings, quantum spins that all had one S would have mean-field and Curie–Weiss temperatures (S + 1)/S times as large as these classical ones. But the model's moments differ in size, and if the real spins do too, no such factor holds.", "The remaining notes are on the crystal's structure and ground state.", "The magnetic order is undecided, since the lowest states are too close to rank with confidence.", "The gap depends on the order: in r²SCAN+U and on the same k-points, another state, with opposed spins and no net moment, has a gap that is 0.05 eV wider.", "The crystal has moments on Ag, which has no U, and in our tests on such compounds the gap in r²SCAN+U was typically a third of HSE06's."]}, "run_times": {"this_property": ["r²SCAN+U single point, 22 runs (spin-polarised): from 13 s (19 atoms, 72 k-points) to 74 s (38 atoms, 45 k-points) on 16 vCPUs (AMD EPYC), summing to 12 min.", "UppASD, classical Heisenberg Monte Carlo temperature scan with the model's ground state (3 spins and 25 couplings per cell, supercells of some thousands of spins): 24 s on 16 vCPUs (Intel Xeon).", "Together these used 3.4 vCPU-hours."]}}